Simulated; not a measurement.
{"formula": "Ag3Ni2O4", "space_group": "P6_3/mmc", "property": "magnetic ground state among collinear orders", "method": {"name": "r²SCAN", "program": "dft", "known_error": "On oxides and halides that come out as metals without a U in our tests, it told rightly whether a magnet has a net moment or is an antiferromagnet in 25 of 44, and gave moments to 32 of 38 that have no magnetic order. Its competing phases and elements may have used any of our builds. Put on one zero, their energies agreed within 0.13 meV per atom in nine of ten, but about one magnetic run in fifty ended in another state."}, "notes": ["The moments are spins alone, and a site's is that within a sphere whose radius is about 0.4 of its atom's shortest bond.", "A label such as Ag1 counts that element's sites, in the structure's order.", "The polarisation is averaged over about 0.1 eV.", "Moments that are too large can reverse the polarisation's sign, as they do in iron.", "In our tests r²SCAN made most magnetic metals' net moments too large, a few by over half. A weak moment can be several times too large, and even a large one may not be real.", "Without a U, r²SCAN can turn an insulating oxide or halide with moments into a metal."], "caution": "Some of these results are doubtful; see the notes after them.", "values": {"magnetic_order": "ferromagnetic", "kind_of_order_is_decided_in_this_method": false, "net_moment_μB_per_formula_unit": 1.95, "magnetisation_T": 0.22, "site_moments_μB": {"Ag1": -0.03, "Ni": 0.97}, "spin_polarisation_at_fermi_level_percent": 90, "list_of_orders": [{"order": "parallel spins", "energy_meV_per_magnetic_atom": 0}, {"order": "spins opposed in none of the Ni–Ni pairs at 2.91 Å, none at 6.11 Å and all at 8.26 Å", "energy_meV_per_magnetic_atom": 1.1}, {"order": "spins opposed in none of the Ni–Ni pairs at 2.91 Å, half at 6.11 Å and half at 8.26 Å", "energy_meV_per_magnetic_atom": 4.3}, {"order": "spins opposed in none of the Ni–Ni pairs at 2.91 Å, all at 6.11 Å and none at 8.26 Å", "energy_meV_per_magnetic_atom": 8.4}]}, "structure": {"cell": {"a": 2.914, "c": 28.408}, "sites": [["Ag", "2c", "1/3", "2/3", 0.25], ["Ag", "4f", "1/3", "2/3", 0.0402], ["Ni", "4f", "1/3", "2/3", 0.6424], ["O", "4e", 0, 0, 0.1066], ["O", "4f", "1/3", "2/3", 0.1767]], "relaxed_in": "r²SCAN", "starting_structure": "a measured one from the Crystallography Open Database"}, "ground_state": {"method": "r²SCAN", "program": "dft", "energy_above_hull_meV_per_atom": 24}, "notes_on_the_results": {"notes": ["By their coarse meshes of k-points, the list's energies can be several meV off.", "In r²SCAN+U the crystal comes out antiferromagnetic instead.", "The magnetic order is undecided, since the lowest states are too close to rank with confidence. One of them has opposed spins and no net moment, and the values are for another.", "This is the lowest state found from 12 collinear starts. The list's distances and energies, per Ni, are from rougher runs with fewer k-points, on the structure relaxed from parallel spins. With the full k-points, and relaxed only where that promised a gain, the best other state lies 2.2 meV per Ni higher. The list leaves out further states, from +9.1 up."]}}